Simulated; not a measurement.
{"formula": "LiTaO3", "space_group": "R3c", "property": "sound speeds, the Debye temperature, and rough estimates of the thermal conductivity", "method": {"name": "Christoffel's equation for sound, starting from the crystal as relaxed in revPBE+D3", "program": "dft", "run_in": "revPBE+D3", "by_quantity": ["Debye temperature, longitudinal speed of sound, transverse speed of sound: revPBE+D3, from the elastic constants"], "in_general": "The elastic constants, from strained cells in the ground state's own method, give the speeds and the Debye temperature. Cahill's model gives the conductivity of a glass, and Slack's formula a rough one for the crystal, with no scattering calculated and the anharmonicity guessed from Poisson's ratio. In our test on 51 measured crystals, with r²SCAN's elastic constants, Slack's was typically off by a factor of 2.6, either way. The ground state's own program gives the stresses. Our own scripts fit the elastic constants to them, and apply the published formulas."}, "values": {"longitudinal_sound_speed_of_a_polycrystal_in_km/s": 5.77, "shear_sound_speed_of_a_polycrystal_in_km/s": 3.43, "Debye_mean_of_the_sound_speeds_in_km/s": 3.79, "highest_sound_speed_in_any_direction_in_km/s": 6.0, "lowest_sound_speed_in_any_direction_in_km/s": 3.32, "acoustic_impedance_of_a_polycrystal_in_MRayl": 42.9, "Debye_temperature_from_the_elastic_constants_in_K": 515, "least_lattice_thermal_conductivity_at_300_K_by_Cahill's_model_in_W/(m_K)": 1.23, "lattice_thermal_conductivity_at_300_K_by_Slack's_formula_in_W/(m_K)": 17.0}, "structure": {"cell": {"a": 5.136, "c": 13.819}, "sites": [["Li", "6a", 0, 0, 0], ["Ta", "6a", 0, 0, 0.2176], ["O", "18b", 0.0432, 0.3438, 0.2865]], "relaxed_in": "revPBE+D3", "starting_structure": "a measured one from the Crystallography Open Database"}, "notes_on_the_results": {"notes": ["Sound, from the elastic constants by the DFT code's revPBE+D3: in a polycrystal 5.77 km/s lengthwise and 3.43 in shear, from a bulk modulus of 131 GPa, a shear modulus of 87.5 GPa and a density of 7.45 g/cm³. Its acoustic impedance is 42.9 MRayl.", "The three waves' speeds in km/s are 5.61, 3.58 and 3.34 along a; 6.00, 3.48 and 3.48 along c. Over all directions they range from 3.32 to 6.00.", "Debye temperature: 515 K, from a mean speed of 3.79 km/s, which is over the single crystal's directions and weights the slowest waves most.", "Cahill's model gives 1.23 W/(m K) at 300 K for the conductivity that its lattice would have as a glass, which is roughly the least that it could have.", "Slack's formula gives 17 W/(m K) at 300 K, for 10 atoms in the primitive cell and a Grüneisen parameter of 1.39, which is only guessed from Poisson's ratio, 0.23. No scattering of phonons was calculated."]}, "run_times": {"this_calculation": ["revPBE+D3 relaxation in a fixed cell for the elastic constants, 5 runs (10 atoms, 6×6×6 k-mesh): from 6 s (3 steps) to 22 s (7 steps) on 4 vCPUs (AMD EPYC), summing to 88 s."]}}